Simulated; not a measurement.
{"formula": "NH4KI2", "space_group": "I4_1/amd", "property": "orbital make-up of the electronic states", "method": {"name": "r²SCAN, with Löwdin's projections of the states", "program": "our DFT code", "known_error": "In our tests on 61 crystals, our DFT code and VASP agreed within 0.05 eV on a centre and 1 point on a share nine times in ten, but another choice of orbitals often changes a share by 10 to 60% of itself, and typically moves a centre by 0.1 eV, or by 0.3 for an early metal's d and 0.7 for a metal's p."}, "notes": ["Our DFT code projects the states on free atoms' orbitals, made orthogonal by Löwdin's method, and our own script averages over energy, so counts and shares are approximate.", "A shell's centre is the mean energy of the middle 80% of its filled states, over all its element's atoms, and its marks are the means around their 10% and 90% points. Its count includes its share of the bonds, so a formally empty shell has one too.", "What a shell has below the lowest energy that is counted, as in the 2s bands of N, O and F, is left out, so its count can be short.", "Energies are from the valence-band top, and states are counted down to −12 eV, or −17 for K 3p. A shell may have gaps between its marks, so its centre is a mean and needn't be a level. Weight in a distant band can pull a mark far out, and the centre too.", "The shares of the highest filled and the lowest empty state are means over any states that are degenerate with them. Those within 0.3 eV can differ, since a flatter band nearby can outweigh that state.", "These states are calculated without spin–orbit coupling, which would split I 5p.", "The remaining notes are on the crystal's structure and ground state.", "The gap in r²SCAN is typically 20 to 30% too narrow, by our tests.", "With spin–orbit coupling a gap in r²SCAN is usually too narrow, so it needn't be nearer the real one than the gap without."], "caution": "Some of these results are doubtful; see the notes after them.", "structure": {"origin_choice": 2, "cell": {"a": 7.162, "c": 14.474}, "sites": [["K", "4a", 0, 0.75, 0.125], ["N", "4b", 0, 0.25, 0.375], ["H", "16h", 0, 0.1322, 0.4151], ["I", "8e", 0, 0.25, 0.1241]], "relaxed_in": "r²SCAN", "starting_structure": "a calculated one from the Alexandria database"}, "values": {"filled_shells": {"K 3p": {"electrons_per_atom": 6.0, "centre_eV": -12.39, "lower_mark_eV": -12.4, "upper_mark_eV": -12.3}, "N 2p": {"electrons_per_atom": 4.2, "centre_eV": -8.44, "lower_mark_eV": -8.6, "upper_mark_eV": -8.3}, "H 1s": {"electrons_per_atom": 0.5, "centre_eV": -8.44, "lower_mark_eV": -8.9, "upper_mark_eV": -6.6}, "I 5p": {"electrons_per_atom": 5.7, "centre_eV": -0.49, "lower_mark_eV": -0.9, "upper_mark_eV": -0.2}}, "shares_within_0.3_eV_of_the_valence_band_top_percent": {"I 5p": 98, "N 2p": 1, "the rest": 1}, "shares_within_0.3_eV_of_the_conduction_band_bottom_percent": {"H 1s": 18, "I 5p": 2, "the rest": 80}, "shares_of_the_highest_filled_state_percent": {"I 5p": 99}, "shares_of_the_lowest_empty_state_percent": {"H 1s": 17, "the rest": 83}}, "ground_state": {"method": "r²SCAN", "program": "our DFT code", "energy_above_hull_meV_per_atom": 17, "magnetic_order": "none"}, "notes_on_the_results": {"notes": ["The highest energy at which K 3p holds most of the states is −12.33 eV, and the next band begins 1.55 eV above that.", "The rest of the states lies in shells that aren't named, such as most elements' outer s, or in no orbital, as between the atoms. At the conduction-band bottom it is so large that the named shells are a poor description. Most metals' empty p shells aren't projected on, so their neighbours' counts and shares take in part of that weight."]}, "run_times": {"this_property": ["Our DFT code, r²SCAN single point with density of states (16 atoms, 4×4×4 k-mesh, 9×9×9 k-mesh for the density of states): 15 s on 16 vCPUs (Intel Xeon)."]}}